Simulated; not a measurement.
{"material": "amorphous Ga₀.₆Si₀.₄O₁.₄₆N₀.₁₆ on GaN", "family": "amorphous insulators on GaN and silicon carbide", "design": {"channel": "GaN", "host": "Ga", "guest": "Si", "share": 0.4, "nitrogen": 0.1}, "what": "one cell of amorphous Ga₀.₆Si₀.₄O₁.₄₆N₀.₁₆", "formula": "Ga27N7O66Si18", "method": "Quenched from the melt with the learned potential PET-MAD, which also gave the vibrations, and relaxed with its cell in r²SCAN (our DFT code). The gap with vibrations is from one snapshot, so its difference from the gap at rest is noisy. A gap is at Γ. It passes over one filled level for every 20 anions, and up to as many empty ones that are spread over fewer than ten atoms. The optical permittivity is from r²SCAN in VASP.", "check_against_measurements": {"summary": "Barriers for holes were compared with 18 photoemission values from three groups, mostly of simple oxides on GaN. A change of insulator within one group's values was 0.63 eV off, against 1.03 eV for predicting no change, but among the metal oxides alone it was hardly better than predicting no change. Barriers for electrons failed the same check (1.6 eV off, no better than no change), and oxynitrides, the interface's own dipole and the other properties are unchecked.", "properties": {"barrier for holes": {"bar": "missed, with an error in a change of 0.63 eV, where 0.5 was allowed and predicting no change gives 1.03", "least_change_taken_as_resolved": "0.65 eV"}}, "failed": {"barrier for electrons": "an error in a change of 1.63 eV, against a bar of 0.50 and 1.60 for predicting no change"}}, "known_limit": "Against 12 measured cases on GaN and SiC, ten of this method's conduction edges were within about 0.8 eV, as often high as low. MgO's was about 3 eV too low, and that of an oxide of Al and Ti 1.5 eV too high. So a change in the barrier for electrons between insulators was no better than predicting none.", "caveats": ["By our own rule, a cell is partly crystallised if its cations' strongest Bragg peak is over half a perfect crystal's. Glassy ones have 0.15 to 0.4 of it, and some lie between.", "The hybrid's gaps of these glasses can miss those of real films by about 2 eV either way. Silica's is 9.9 eV against a measured 8.9 (Afanas'ev and Stesmans, 2000), and MgO's barriers on GaN are 2.3 eV for holes and 0.1 for electrons, against a measured 1.2 and 2.8 (Supardan and colleagues, 2019)."], "quench_ps": 14.1, "partly_crystallised": false, "density_g_cm3": 3.448, "optical_permittivity_zz": 2.724, "gap_ev": {"r2scan": 2.874, "hse06": 3.945, "dielectric_dependent_pbe0": 5.853, "dielectric_dependent_pbe0_with_vibrations": 5.702}, "cations": {"Ga": {"anions_around": 4.0, "median_bond_angstrom": 1.862}, "Si": {"anions_around": 4.0, "median_bond_angstrom": 1.63}}, "largest_force_left_ev_angstrom": 0.044, "structure_from_learned_potential": {"lattice_angstrom": [[11.991, 0.0, 0.0], [0.0, 11.991, 0.0], [0.0, 0.0, 11.991]], "sites_fractional": [["O", 0.5505, 0.7513, 0.0274], ["O", 0.9582, 0.6787, 0.4595], ["O", 0.3561, 0.8304, 0.9561], ["O", 0.1131, 0.2684, 0.519], ["Ga", 0.2062, 0.8087, 0.6889], ["Ga", 0.8499, 0.7928, 0.4656], ["Ga", 0.488, 0.221, 0.4794], ["Ga", 0.0968, 0.6802, 0.5236], ["O", 0.7286, 0.6996, 0.4789], ["O", 0.3439, 0.6835, 0.37], ["O", 0.3057, 0.571, 0.7857], ["Ga", 0.787, 0.5481, 0.9822], ["Si", 0.3278, 0.7965, 0.302], ["O", 0.7553, 0.6809, 0.8988], ["Ga", 0.6285, 0.7344, 0.8057], ["Si", 0.7642, 0.3299, 0.8218], ["Ga", 0.1478, 0.5279, 0.7356], ["O", 0.9965, 0.5978, 0.2256], ["O", 0.8462, 0.8474, 0.3229], ["Ga", 0.9909, 0.5609, 0.3638], ["O", 0.995, 0.9268, 0.1628], ["Ga", 0.5205, 0.26, 0.7297], ["O", 0.4523, 0.1519, 0.8017], ["Ga", 0.4166, 0.5589, 0.4028], ["O", 0.0295, 0.9539, 0.3732], ["O", 0.6738, 0.5081, 0.0728], ["Ga", 0.2121, 0.242, 0.6292], ["Si", 0.5283, 0.7145, 0.1573], ["O", 0.3302, 0.2605, 0.2057], ["O", 0.0523, 0.6903, 0.0513], ["O", 0.7654, 0.3188, 0.4664], ["O", 0.9479, 0.4214, 0.4137], ["O", 0.8277, 0.2697, 0.9186], ["Ga", 0.6816, 0.6256, 0.3434], ["O", 0.0903, 0.0535, 0.5477], ["O", 0.386, 0.5471, 0.5588], ["O", 0.528, 0.8785, 0.5286], ["O", 0.5236, 0.9637, 0.0377], ["O", 0.925, 0.8893, 0.5567], ["Ga", 0.3576, 0.4122, 0.6161], ["Si", 0.9064, 0.1915, 0.2474], ["Si", 0.8223, 0.3868, 0.365], ["O", 0.2694, 0.3749, 0.9494], ["Si", 0.043, 0.935, 0.5088], ["N", 0.4976, 0.5064, 0.9451], ["O", 0.5547, 0.9708, 0.3133], ["O", 0.7758, 0.5074, 0.3289], ["O", 0.5328, 0.8504, 0.8332], ["Si", 0.8411, 0.7464, 0.8027], ["N", 0.2199, 0.1779, 0.7655], ["Si", 0.1442, 0.4178, 0.9658], ["Ga", 0.1112, 0.173, 0.8735], ["Si", 0.5404, 0.4899, 0.0793], ["O", 0.0039, 0.2076, 0.3344], ["O", 0.3571, 0.7768, 0.6642], ["O", 0.5102, 0.2651, 0.3385], ["O", 0.1378, 0.8347, 0.541], ["O", 0.6273, 0.3304, 0.8273], ["Si", 0.2682, 0.1398, 0.2207], ["Ga", 0.1072, 0.1439, 0.4206], ["O", 0.1021, 0.5056, 0.8738], ["Si", 0.9262, 0.946, 0.2823], ["O", 0.1484, 0.6634, 0.6638], ["Ga", 0.4792, 0.9739, 0.1827], ["O", 0.7835, 0.4684, 0.8292], ["O", 0.3767, 0.4368, 0.33], ["O", 0.067, 0.3035, 0.9497], ["O", 0.8604, 0.0637, 0.2647], ["O", 0.7369, 0.4823, 0.6077], ["Si", 0.4299, 0.336, 0.2563], ["O", 0.2061, 0.8006, 0.2468], ["N", 0.0174, 0.0663, 0.926], ["N", 0.167, 0.8702, 0.82], ["Ga", 0.6417, 0.6076, 0.5712], ["Ga", 0.0305, 0.9258, 0.8655], ["O", 0.9107, 0.8401, 0.8636], ["O", 0.2994, 0.0351, 0.9117], ["Ga", 0.8683, 0.5154, 0.7001], ["O", 0.3563, 0.2687, 0.5658], ["O", 0.4813, 0.5887, 0.1565], ["N", 0.9159, 0.4863, 0.0385], ["O", 0.6368, 0.7184, 0.2359], ["O", 0.439, 0.3983, 0.7497], ["Ga", 0.0689, 0.4131, 0.5255], ["Ga", 0.1063, 0.8065, 0.1334], ["Si", 0.332, 0.0924, 0.7922], ["Ga", 0.3631, 0.4682, 0.8855], ["Ga", 0.4043, 0.635, 0.6873], ["Ga", 0.4482, 0.9021, 0.6519], ["O", 0.1608, 0.9108, 0.0326], ["O", 0.3605, 0.9001, 0.3837], ["O", 0.2369, 0.1253, 0.3514], ["Si", 0.4789, 0.959, 0.4248], ["Ga", 0.572, 0.4813, 0.8133], ["O", 0.9399, 0.2003, 0.1157], ["O", 0.43, 0.8031, 0.2014], ["Ga", 0.9243, 0.3262, 0.0236], ["O", 0.1587, 0.1383, 0.1417], ["N", 0.5841, 0.2869, 0.5914], ["O", 0.8225, 0.2982, 0.2634], ["O", 0.5689, 0.5696, 0.4374], ["O", 0.912, 0.6535, 0.7376], ["Ga", 0.0513, 0.0579, 0.0786], ["Si", 0.7134, 0.3405, 0.5868], ["O", 0.2063, 0.4098, 0.6488], ["O", 0.1236, 0.5427, 0.4524], ["O", 0.1258, 0.4759, 0.0868], ["Si", 0.0211, 0.5653, 0.0976], ["O", 0.7416, 0.79, 0.7212], ["O", 0.7934, 0.2971, 0.6921], ["Si", 0.4895, 0.8571, 0.9649], ["Si", 0.2494, 0.9091, 0.9297], ["O", 0.4613, 0.0741, 0.4909], ["O", 0.3488, 0.0408, 0.18], ["O", 0.3434, 0.9961, 0.6968], ["O", 0.5036, 0.3796, 0.1481], ["O", 0.0029, 0.4645, 0.6553], ["N", 0.5648, 0.6149, 0.7155]]}, "structure_after_r2scan": {"lattice_angstrom": [[12.238, -0.035, -0.15], [-0.035, 11.925, 0.031], [-0.15, 0.031, 11.69]], "sites_fractional": [["O", 0.5462, 0.7514, 0.0206], ["O", 0.9485, 0.672, 0.4652], ["O", 0.3548, 0.8324, 0.9477], ["O", 0.111, 0.2662, 0.5211], ["Ga", 0.2076, 0.8085, 0.6825], ["Ga", 0.8499, 0.7916, 0.4682], ["Ga", 0.4827, 0.2158, 0.4816], ["Ga", 0.09, 0.6756, 0.5211], ["O", 0.7273, 0.7026, 0.48], ["O", 0.3421, 0.6732, 0.358], ["O", 0.3091, 0.5717, 0.7851], ["Ga", 0.7915, 0.546, 0.9839], ["Si", 0.3296, 0.7927, 0.2988], ["O", 0.7591, 0.6814, 0.9003], ["Ga", 0.6308, 0.739, 0.8094], ["Si", 0.7658, 0.3337, 0.8211], ["Ga", 0.1544, 0.5286, 0.7379], ["O", 0.9986, 0.6085, 0.2278], ["O", 0.8479, 0.8409, 0.3186], ["Ga", 0.9732, 0.5567, 0.363], ["O", 0.9926, 0.9254, 0.1558], ["Ga", 0.5212, 0.2628, 0.7364], ["O", 0.4531, 0.1659, 0.8239], ["Ga", 0.4218, 0.5551, 0.3948], ["O", 0.0258, 0.9543, 0.3687], ["O", 0.6773, 0.5043, 0.0703], ["Ga", 0.2159, 0.2426, 0.6297], ["Si", 0.5307, 0.7162, 0.1558], ["O", 0.3329, 0.2562, 0.1949], ["O", 0.0558, 0.6883, 0.0459], ["O", 0.7501, 0.3198, 0.4594], ["O", 0.9394, 0.4136, 0.4148], ["O", 0.8276, 0.2691, 0.9199], ["Ga", 0.6836, 0.6282, 0.3403], ["O", 0.0957, 0.0487, 0.5486], ["O", 0.391, 0.548, 0.5546], ["O", 0.5289, 0.8754, 0.545], ["O", 0.5193, 0.9652, 0.0396], ["O", 0.9286, 0.8894, 0.5576], ["Ga", 0.3562, 0.4135, 0.6125], ["Si", 0.9009, 0.1865, 0.2463], ["Si", 0.816, 0.3837, 0.361], ["O", 0.2704, 0.3779, 0.9585], ["Si", 0.0436, 0.9327, 0.5067], ["N", 0.4962, 0.5095, 0.9471], ["O", 0.553, 0.9657, 0.3229], ["O", 0.7793, 0.5104, 0.3244], ["O", 0.5298, 0.8556, 0.8272], ["Si", 0.8398, 0.7518, 0.8022], ["N", 0.2274, 0.1832, 0.7713], ["Si", 0.1475, 0.4195, 0.9732], ["Ga", 0.1186, 0.1738, 0.8761], ["Si", 0.5463, 0.4877, 0.081], ["O", 0.9951, 0.2006, 0.3393], ["O", 0.3555, 0.7796, 0.6654], ["O", 0.5083, 0.2507, 0.3354], ["O", 0.1348, 0.8295, 0.5319], ["O", 0.6317, 0.3409, 0.8283], ["Si", 0.2678, 0.138, 0.2174], ["Ga", 0.1071, 0.1425, 0.4197], ["O", 0.1079, 0.5093, 0.8783], ["Si", 0.9233, 0.9415, 0.2755], ["O", 0.1454, 0.6638, 0.665], ["Ga", 0.4774, 0.9752, 0.1884], ["O", 0.7959, 0.4694, 0.8284], ["O", 0.3827, 0.4268, 0.3303], ["O", 0.0705, 0.3053, 0.9526], ["O", 0.8547, 0.0578, 0.2575], ["O", 0.7318, 0.4831, 0.6051], ["Si", 0.4325, 0.3279, 0.2523], ["O", 0.2096, 0.8042, 0.2428], ["N", 0.0196, 0.069, 0.9183], ["N", 0.1698, 0.8831, 0.808], ["Ga", 0.6396, 0.6106, 0.5708], ["Ga", 0.0358, 0.9259, 0.8629], ["O", 0.9202, 0.8357, 0.866], ["O", 0.2997, 0.0404, 0.9235], ["Ga", 0.8695, 0.517, 0.6942], ["O", 0.3538, 0.269, 0.563], ["O", 0.4933, 0.5865, 0.1634], ["N", 0.919, 0.4849, 0.043], ["O", 0.6416, 0.7261, 0.2313], ["O", 0.4387, 0.4, 0.7506], ["Ga", 0.0651, 0.4101, 0.5267], ["Ga", 0.1061, 0.8068, 0.1297], ["Si", 0.338, 0.1003, 0.8045], ["Ga", 0.3636, 0.4665, 0.8889], ["Ga", 0.405, 0.6379, 0.685], ["Ga", 0.4553, 0.901, 0.6741], ["O", 0.159, 0.9068, 0.0249], ["O", 0.3647, 0.8898, 0.3899], ["O", 0.2344, 0.1319, 0.3507], ["Si", 0.4789, 0.9521, 0.4361], ["Ga", 0.567, 0.4863, 0.8133], ["O", 0.9426, 0.1966, 0.1148], ["O", 0.4316, 0.8008, 0.199], ["Ga", 0.93, 0.3262, 0.0209], ["O", 0.16, 0.1352, 0.1342], ["N", 0.579, 0.2861, 0.5933], ["O", 0.8187, 0.2938, 0.2576], ["O", 0.5712, 0.5704, 0.4311], ["O", 0.897, 0.6617, 0.7215], ["Ga", 0.0421, 0.064, 0.0767], ["Si", 0.7051, 0.3415, 0.5845], ["O", 0.2078, 0.4126, 0.6466], ["O", 0.1117, 0.5392, 0.4483], ["O", 0.1256, 0.4757, 0.0967], ["Si", 0.0235, 0.5663, 0.1001], ["O", 0.7381, 0.8083, 0.7311], ["O", 0.7881, 0.2962, 0.6892], ["Si", 0.4845, 0.8606, 0.9621], ["Si", 0.2492, 0.913, 0.9259], ["O", 0.4569, 0.0689, 0.4986], ["O", 0.346, 0.0348, 0.1866], ["O", 0.3584, 0.0042, 0.7102], ["O", 0.5087, 0.3757, 0.1482], ["O", 0.0016, 0.4632, 0.6577], ["N", 0.5648, 0.621, 0.7161]]}, "run_times": ["r²SCAN and HSE06 on the channel's crystal in our DFT code (4 atoms): 11 s on 16 vCPUs (Intel Xeon).", "melt, quench and vibrations of the glass with PET-MAD, 6 runs (118 atoms): 1,770 to 1,941 s each on 4 vCPUs (Intel Xeon).", "r²SCAN relaxation of the glass in our DFT code, 6 runs (118 atoms): 139 to 835 s each on 16 vCPUs (AMD EPYC).", "levels of the glass in our DFT code, once with HSE06 and twice with dielectric-dependent PBE0, 6 runs (118 atoms): 294 to 612 s each on 16 vCPUs (AMD EPYC).", "melt and quench of the insulator on the channel with PET-MAD, 10 runs (307 atoms): 700 to 2,262 s each on 16 vCPUs (AMD EPYC, Intel Xeon).", "r²SCAN relaxation of the stack in our DFT code, 10 runs (397 atoms): 352 to 1,038 s each on 16 vCPUs (AMD EPYC)."]}